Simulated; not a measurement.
{"formula": "ZrTiAuIn", "space_group": "P4mm", "property": "relaxed structure and formation energy", "method": {"name": "r²SCAN", "program": "our DFT code", "known_error": "On alloys and other crystals with few anions or none in our tests, it missed measured formation enthalpies by 0.05 eV per atom and volumes by 1.5% on average. Its competing phases and elements may have used any of our builds. Put on one zero, their energies agreed within 0.13 meV per atom in nine of ten, but about one magnetic run in fifty ended in another state."}, "notes": ["A learned potential took the relaxation's first steps, and DFT finished it. No distortion of lower symmetry was looked for, except any that an order of spins or orbitals brings, so the crystal may be unstable against one.", "The values with spin–orbit coupling rest on a further run, with no atom moved and the spins started along c. All the others leave it out. In our tests on six compounds, our DFT code and VASP differed by 0.01 eV per atom on average in the coupling's effect on the formation energy.", "The hull is built from a list of measured and predicted phases of these elements, in the same method. Most of those were relaxed by a learned potential and then loosely by DFT, which in a few left the potential's cell as it was.", "In our tests the cohesive energies of 22 transition metals missed by 0.4 eV per atom on average, and a compound carries its elements' errors in proportion.", "The states at the Fermi level are averaged over about 0.1 eV.", "Our list of phases has no other structure of this formula, so none was compared.", "r²SCAN can give a metal moments that are too large, or that the real one lacks, and can choose the wrong order."], "caution": "Some of these results are doubtful; see the notes after them.", "values": {"formation_energy_eV_per_atom": -0.411, "energy_above_hull_meV_per_atom": 99, "cohesive_energy_eV_per_atom": 4.46, "band_gap_eV": 0.0, "states_at_fermi_level_per_eV_per_atom": 0.75, "unenhanced_sommerfeld_coefficient_mJ_per_K2_per_mol_of_atoms": 1.77, "density_g_per_cm3": 9.66, "volume_Å3_per_atom": 19.37, "magnetic_order": "ferromagnetic", "kind_of_order_is_decided_in_this_method": false, "net_moment_μB_per_formula_unit": 0.82, "formation_energy_with_spin_orbit_eV_per_atom": -0.433, "band_gap_with_spin_orbit_eV": 0.0, "states_at_fermi_level_with_spin_orbit_per_eV_per_atom": 0.73, "dimensions_of_bonding": 3, "is_polar": true, "nearest_neighbours_Å": {"Ti–Au": 2.83, "Zr–Au": 2.99, "Ti–In": 3.03}, "neighbours": {"Zr": "4 Au at 2.99 Å, 4 Zr at 3.05 Å and 4 In at 3.15 Å [cuboctahedron]", "Ti": "4 Au at 2.83 Å, 4 In at 3.03 Å and 4 Ti at 3.05 Å [cuboctahedron]", "Au": "4 Ti at 2.83 Å, 4 Zr at 2.99 Å and 4 Au at 3.05 Å [cuboctahedron]", "In": "4 Ti at 3.03 Å, 4 In at 3.05 Å and 4 Zr at 3.15 Å [cuboctahedron]"}, "shortest_distances_of_other_pairs_Å": {"Zr–Ti": 3.91, "Au–In": 3.95}, "lowest_mixture_of_other_formulas": [{"formula": "ZrAuIn", "space_group": "F-43m", "share_of_atoms": 0.5, "formation_energy_eV_per_atom": -0.617, "structure_is_from": "the Materials Project"}, {"formula": "Ti3Au", "space_group": "Pm-3n", "share_of_atoms": 0.333, "formation_energy_eV_per_atom": -0.387, "structure_is_from": "the Materials Project"}, {"formula": "ZrIn", "space_group": "P4/mmm", "share_of_atoms": 0.167, "formation_energy_eV_per_atom": -0.434, "structure_is_from": "the Materials Project"}], "energy_above_that_mixture_meV_per_atom": 99}, "structure": {"cell": {"a": 3.051, "c": 8.322}, "sites": [["Zr", "1a", 0, 0, 0], ["Ti", "1a", 0, 0, 0.4694], ["Au", "1b", 0.5, 0.5, 0.2496], ["In", "1b", 0.5, 0.5, 0.7245]], "relaxed_in": "r²SCAN", "before_relaxation": {"source": "a calculated one from the Alexandria database", "space_group": "P4mm", "cell": {"a": 3.077, "c": 8.243}, "sites": [["Zr", "1a", 0, 0, 0], ["Ti", "1a", 0, 0, 0.4739], ["Au", "1b", 0.5, 0.5, 0.2548], ["In", "1b", 0.5, 0.5, 0.7246]]}}, "notes_on_the_results": {"notes": ["The formation energy is relative to ω-Zr (lower in r²SCAN than its usual form), ω-Ti (lower in r²SCAN than its usual form), fcc Au and tetragonal In.", "The magnetic order is undecided, since the lowest states are too close to rank with confidence."]}, "run_times": {"relaxation_and_ground_state": ["The learned potential PET-MAD, first guess at the structure, which DFT may not use (4 atoms): 11 s on 4 vCPUs (Intel Xeon).", "Our DFT code, r²SCAN single point, 10 runs: from 7 s (4 atoms, 384 k-points, spin-polarised, light settings) to 46 s (8 atoms, 192 k-points, spin-polarised, light settings) on 4 vCPUs, summing to 4.0 min.", "Our DFT code, r²SCAN single point, 4 runs (spin-polarised): from 15 s (16 atoms, 96 k-points, light settings) to 6.0 min (16 atoms, 768 k-points) on 16 vCPUs, summing to 7.5 min.", "Our DFT code, r²SCAN relaxation (4 atoms, 486 k-points, spin-polarised, 5 steps): 15 s on 4 vCPUs (AMD EPYC).", "Our DFT code, r²SCAN relaxation, 4 runs (spin-polarised): from 53 s (4 atoms, 2,704 k-points, 5 steps) to 6.0 min (16 atoms, 768 k-points, 5 steps) on 16 vCPUs (Intel Xeon), summing to 11 min.", "Our DFT code, r²SCAN single point with band energies (4 atoms, 3,072 k-points, bands at 256 k-points, spin-polarised): 31 s on 16 vCPUs (Intel Xeon).", "Our DFT code, r²SCAN single point with density of states (4 atoms, 2,000 k-points, spin-polarised): 25 s on 16 vCPUs (Intel Xeon).", "Our DFT code, r²SCAN+SOC single point with density of states (4 atoms, 2,000 k-points): 49 s on 16 vCPUs (Intel Xeon).", "Together these used 5.6 vCPU-hours."]}}